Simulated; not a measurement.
{"formula": "Pd2TiIn", "space_group": "P6_3/mmc", "property": "relaxed structure and formation energy", "method": {"name": "r²SCAN", "program": "dft", "known_error": "On alloys and other crystals with few anions or none in our tests, it missed measured formation enthalpies by 0.05 eV per atom and volumes by 1.5% on average. Its competing phases and elements may have used any of our builds. Put on one zero, their energies agreed within 0.13 meV per atom in nine of ten, but about one magnetic run in fifty ended in another state."}, "notes": ["A learned potential took the relaxation's first steps, and DFT finished it. No distortion of lower symmetry was looked for, except any that an order of spins or orbitals brings, so the crystal may be unstable against one.", "The hull is built from a list of measured and predicted phases of these elements, in the same method. Most of those were relaxed by a learned potential and then loosely by DFT, which in a few left the potential's cell as it was.", "In our tests the cohesive energies of 22 transition metals missed by 0.4 eV per atom on average, and a compound carries its elements' errors in proportion.", "The states at the Fermi level are averaged over about 0.1 eV."], "structure": {"cell": {"a": 4.395, "c": 8.264}, "sites": [["Pd", "4f", "1/3", "2/3", 0.585], ["Ti", "2a", 0, 0, 0], ["In", "2c", "1/3", "2/3", 0.25]], "relaxed_in": "r²SCAN", "before_relaxation": {"source": "a calculated one from the Open Quantum Materials Database", "space_group": "P6_3/mmc", "cell": {"a": 4.419, "c": 8.305}, "sites": [["Pd", "4f", "1/3", "2/3", 0.5849], ["Ti", "2a", 0, 0, 0], ["In", "2c", "1/3", "2/3", 0.25]]}}, "values": {"formation_energy_eV_per_atom": -0.557, "energy_above_hull_meV_per_atom": 62, "cohesive_energy_eV_per_atom": 4.38, "band_gap_eV": 0.0, "states_at_fermi_level_per_eV_per_atom": 0.31, "unenhanced_sommerfeld_coefficient_mJ_per_K2_per_mol_of_atoms": 0.73, "density_g_per_cm3": 9.02, "volume_Å3_per_atom": 17.28, "magnetic_order": "none", "dimensions_of_bonding": 3, "is_polar": false, "nearest_neighbours_Å": {"Pd–Ti": 2.63, "Pd–In": 2.77}, "neighbours": {"Pd": "3 Ti at 2.63 Å, 4 Pd (1 at 2.73 and 3 at 2.90 Å) and 4 In (1 at 2.77 and 3 at 2.88 Å)", "Ti": "6 Pd at 2.63 Å and 6 In at 3.27 Å", "In": "8 Pd (2 at 2.77 and 6 at 2.88 Å) and 6 Ti at 3.27 Å"}, "lowest_mixture_of_other_formulas": [{"formula": "TiPd3In2", "space_group": "Cmmm", "share_of_atoms": 0.625, "formation_energy_eV_per_atom": -0.6, "structure_is_from": "Alexandria"}, {"formula": "Ti2Pd2In", "space_group": "P4_2/mnm", "share_of_atoms": 0.208, "formation_energy_eV_per_atom": -0.544, "structure_is_by_analogy": true}, {"formula": "Ti3Pd5", "space_group": "P4/mmm", "share_of_atoms": 0.167, "formation_energy_eV_per_atom": -0.63, "structure_is_from": "the Materials Project"}], "energy_above_that_mixture_meV_per_atom": 36}, "notes_on_the_results": {"notes": ["The formation energy is relative to fcc Pd (ferromagnetic in r²SCAN, unlike the real metal; the moments lower that metal by about 10 meV per Pd atom), ω-Ti (lower in r²SCAN than its usual form) and tetragonal In.", "The crystal lies 62 meV per atom above another structure of this formula, one from the Materials Project in space group Fm-3m. That structure has a formation energy of −0.619 eV per atom and 16.4 Å³ per atom, and is listed with 4 atoms in its primitive cell. On its own mesh of k-points, that structure's gap is zero in r²SCAN.", "No lower state came from starting with parallel or opposed spins."]}, "run_times": {"relaxation_and_ground_state": ["The learned potential PET-MAD, first guess at the structure, which DFT may not use (8 atoms): 8 s on 4 vCPUs (AMD EPYC).", "r²SCAN single point, 9 runs: from 6 s (8 atoms, 81 k-points, spin-polarised) to 35 s (16 atoms, 192 k-points, spin-polarised, light settings) on 4 vCPUs (Intel Xeon), summing to 2.1 min.", "r²SCAN single point, 2 runs (16 atoms, 160 k-points, spin-polarised, light settings): 11 to 12 s each on 16 vCPUs (Intel Xeon).", "r²SCAN relaxation (8 atoms, 405 k-points, 5 steps): 11 s on 4 vCPUs (Intel Xeon).", "r²SCAN single point with band energies (8 atoms, 405 k-points, bands at 147 k-points): 16 s on 4 vCPUs (Intel Xeon).", "Together these used 17 vCPU-minutes."]}}